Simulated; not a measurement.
{"formula": "BaSr2ZnO4", "space_group": "Cmcm", "property": "relaxed structure and formation energy", "method": {"name": "r²SCAN", "program": "dft", "known_error": "On oxides and halides in our tests, it missed measured formation enthalpies by 0.07 eV per atom and volumes by 1% on average. Its competing phases and elements may have used any of our builds. Put on one zero, their energies agreed within 0.13 meV per atom in nine of ten, but about one magnetic run in fifty ended in another state."}, "notes": ["A learned potential took the relaxation's first steps, and DFT finished it. No distortion of lower symmetry was looked for, except any that an order of spins or orbitals brings, so the crystal may be unstable against one.", "The hull is built from a list of measured and predicted phases of these elements, in the same method. Most of those were relaxed by a learned potential and then loosely by DFT, which in a few left the potential's cell as it was.", "A label such as O1 counts that element's sites, in the structure's order.", "The formation energy is relative to bcc Ba, fcc Sr (ferromagnetic in r²SCAN, unlike the real metal; the moments lower that metal by about 8 meV per Sr atom), hcp Zn and O₂ molecules.", "Our list of phases has no other structure of this formula, so none was compared.", "The gap in r²SCAN is typically 20 to 30% too narrow, by our tests."], "values": {"formation_energy_eV_per_atom": -2.596, "energy_above_hull_meV_per_atom": 23, "cohesive_energy_eV_per_atom": 4.9, "band_gap_eV": 3.35, "gap_is_direct": false, "least_direct_gap_eV": 3.38, "density_g_per_cm3": 5.48, "volume_Å3_per_atom": 16.72, "magnetic_order": "none", "dimensions_of_bonding": 3, "is_polar": false, "nearest_neighbours_Å": {"Zn–O": 1.94, "Sr–O": 2.46, "Ba–O": 2.82}, "neighbours": {"Ba": "8 O (4 at 2.82, 2 at 2.86 and 2 at 3.34 Å) and 3 Zn (2 at 3.29 and 1 at 3.30 Å) [1 more O at 3.83 Å]", "Sr": "6 O at 2.46 to 2.62 Å [SrO₆ octahedron, angles 78 to 97°]", "Zn": "4 O (2 at 1.94 and 2 at 2.09 Å) [ZnO₄ tetrahedron, angles 104 to 118°]", "O1": "4 Sr at 2.46 Å and 2 Ba at 3.34 Å", "O2": "2 Zn at 2.09 Å (118° apart), 2 Sr at 2.60 Å and 2 Ba at 2.86 Å", "O3": "1 Zn at 1.94 Å, 3 Sr (1 at 2.47 and 2 at 2.62 Å) and 2 Ba at 2.82 Å"}, "shortest_distances_of_other_pairs_Å": {"Sr–Zn": 3.12, "Sr–Sr": 3.37, "Ba–Ba": 3.58, "Zn–Zn": 3.58}, "lowest_mixture_of_other_formulas": [{"formula": "SrO", "space_group": "Fm-3m", "share_of_atoms": 0.5, "formation_energy_eV_per_atom": -2.976, "structure_is_from": "the Materials Project"}, {"formula": "BaZnO2", "space_group": "P3_121", "share_of_atoms": 0.5, "formation_energy_eV_per_atom": -2.263, "structure_is_from": "the Materials Project"}], "energy_above_that_mixture_meV_per_atom": 23}, "structure": {"cell": {"a": 3.58, "b": 12.109, "c": 12.345}, "sites": [["Ba", "4c", 0, 0.1059, 0.25], ["Sr", "8f", 0, 0.369, 0.0459], ["Zn", "4c", 0, 0.8335, 0.25], ["O", "4a", 0, 0, 0], ["O", "4c", 0, 0.4218, 0.25], ["O", "8f", 0, 0.2658, 0.6264]], "relaxed_in": "r²SCAN", "before_relaxation": {"source": "a calculated one from the Alexandria database", "space_group": "Cmcm", "cell": {"a": 3.624, "b": 12.245, "c": 12.48}, "sites": [["Ba", "4c", 0, 0.1059, 0.25], ["Sr", "8f", 0, 0.3695, 0.0459], ["Zn", "4c", 0, 0.8333, 0.25], ["O", "4a", 0, 0, 0], ["O", "4c", 0, 0.4234, 0.25], ["O", "8f", 0, 0.2659, 0.6255]]}}, "notes_on_the_results": {"notes": ["Through its 8 O, Ba shares faces with 2 Ba, edges with 10 Sr and 3 Zn, and corners with 2 Ba, 4 Sr and 2 Zn. Through its 6 O, Sr shares edges with 5 Ba, 5 Sr and 2 Zn, and corners with 2 Ba, 3 Sr (Sr–O–Sr 152 to 180°) and 1 Zn. Through its 4 O, Zn shares edges with 3 Ba and 4 Sr, and corners with 2 Ba, 2 Sr and 2 Zn (Zn–O–Zn 118°).", "No moments survive from a start with parallel spins.", "The band gap is indirect, from the zone-boundary point k = (0.5, 0.5, 0) to Γ. The least direct gap lies at Γ. Here k is in the reciprocal axes of the conventional cell."]}, "run_times": {"relaxation_and_ground_state": ["The learned potential PET-MAD, first guess at the structure, which DFT may not use (16 atoms): 17 s on 4 vCPUs (Intel Xeon).", "r²SCAN single point, 2 runs (16 atoms): 24 s (48 k-points, spin-polarised) and 24 s (225 k-points) on 4 vCPUs (AMD EPYC).", "r²SCAN relaxation (16 atoms, 48 k-points, 5 steps): 22 s on 4 vCPUs (AMD EPYC).", "r²SCAN single point with band energies (16 atoms, 48 k-points, bands at 51 k-points): 7 s on 16 vCPUs (AMD EPYC).", "r²SCAN single point with band energies (16 atoms, 48 k-points, bands at 9 k-points): 13 s on 4 vCPUs (AMD EPYC).", "Together these used 8.5 vCPU-minutes."]}}